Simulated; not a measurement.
{"formula": "MnScCr2Se6", "space_group": "R3", "property": "electric field gradients and quadrupole couplings", "method": {"name": "r²SCAN", "program": "dft", "known_error": "In our tests on 74 crystals, none a known magnet or with a U, 83 quadrupole couplings lay typically 10% from the measured ones, but small ones can be far off, and in four salts with nearly degenerate d orbitals Fe's Mössbauer splittings were mostly 1.6 to 3 times too large."}, "notes": ["The gradients are for atoms at rest. Vzz is the tensor's principal value of largest size. A coupling is the size of eQVzz/h, for the isotope's tabulated quadrupole moment Q (Stone, IAEA, INDC(NDS)-0833, 2021). A site's number counts its element's sites in the structure's order.", "The gradients are those of the magnetic state, whose order, uneven filling of the orbitals or slight distortion can give a site a gradient or an asymmetry that the structure's symmetry forbids. Where it makes a site's atoms differ, the largest is given. An NQR line leaves out the hyperfine field of that order, which would split it.", "The remaining notes are on the crystal's structure and ground state.", "Without a U, r²SCAN can turn an insulating sulfide or selenide with moments into a metal, as r²SCAN did GaV₄S₈ in our tests, though most such metals had no gap in HSE06 either.", "r²SCAN can give a metal moments that are too large, or that the real one lacks, and can choose the wrong order."], "caution": "The crystal's structure or ground state is in some doubt; see the notes after the results.", "values": {"sites": {"Mn": {"Vzz_1e21_V_per_m2": 0.11, "asymmetry": 0.0, "isotope": "55Mn", "quadrupole_coupling_size_MHz": 0.905, "highest_NQR_line_MHz": 0.272}, "Sc": {"Vzz_1e21_V_per_m2": 0.07, "asymmetry": 0.0, "Vzz_axis": "along c", "isotope": "45Sc", "quadrupole_coupling_size_MHz": 0.347, "highest_NQR_line_MHz": 0.074}, "Cr1": {"Vzz_1e21_V_per_m2": -0.56, "asymmetry": 0.0, "isotope": "53Cr", "quadrupole_coupling_size_MHz": 2.02, "highest_NQR_line_MHz": 1.01}, "Cr2": {"Vzz_1e21_V_per_m2": -0.23, "asymmetry": 0.0, "isotope": "53Cr", "quadrupole_coupling_size_MHz": 0.826, "highest_NQR_line_MHz": 0.413}, "Se1": {"Vzz_1e21_V_per_m2": -13.4, "asymmetry": 0.49}, "Se2": {"Vzz_1e21_V_per_m2": -12.0, "asymmetry": 0.58}}}, "structure": {"cell": {"a": 6.483, "c": 17.591}, "sites": [["Mn", "3a", 0, 0, 0], ["Sc", "3a", 0, 0, 0.4991], ["Cr", "3a", 0, 0, 0.1868], ["Cr", "3a", 0, 0, 0.6845], ["Se", "9b", 0.0175, 0.3446, 0.2624], ["Se", "9b", 0.0333, 0.6841, 0.7594]], "relaxed_in": "r²SCAN", "starting_structure": "a calculated one from the Alexandria database"}, "ground_state": {"method": "r²SCAN", "program": "dft", "energy_above_hull_meV_per_atom": 100, "magnetic_order": "ferromagnetic"}, "notes_on_the_results": {"notes": ["At Mn, Cr1, Cr2, Se1 and Se2, a coarser mesh of k-points may change the gradient by up to a quarter, or by 0.04 × 10²¹ V/m² where it is small.", "The remaining notes are on the crystal's structure and ground state.", "The Mn ions lie on a symmetry axis and, by a rough count from the net moment, may have their d level partly filled, and no run started from a Jahn–Teller distortion that alternates from ion to ion. So r²SCAN could have missed a gap that needs such a distortion, or an order of the orbitals or charges."]}, "run_times": {"this_property": ["r²SCAN single point with electric field gradients, 2 runs (10 atoms, spin-polarised): 1.7 min (10×10×10 k-mesh) and 4.2 min (2,000 k-points) on 16 vCPUs (AMD EPYC)."]}}